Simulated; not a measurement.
{"material": "amorphous SiO₂/largely crystalline HfO₂ with an oxide layer of 75% Ac and 25% Mg", "family": "dipole layers between amorphous silica and largely crystalline hafnia", "design": {"dopant": "Mg", "codopant": "Ac", "share": 75}, "added_cations_1e14_per_cm2": {"Ac": 5.44, "Mg": 1.81}, "method": "Learned potentials made this structure. NEP89 quenched the two films, and PET-MAD relaxed them, and then, with every mass set to 25 u, melted the middle of the stack at 5000 K, held it at 3200 K for 4.5 ps, cooled it to 1400 K in 9 ps and then to 100 K, and relaxed it. r²SCAN at 500 eV (PAW, Γ point, dipole correction) then relaxed it for up to 12 steps, towards 0.12 eV/Å. Atoms tagged 0 stayed where the potentials put them, and those tagged 2 moved as one body. The undoped stacks' and crystalline oxides' values were calculated beforehand in the DFT code, with the same PAW files. A threshold shift is the vacuum step of a blank, which is the same stack with a layer of HfO₂, less this stack's.", "check_against_measurements": "This method missed its check: for six elements, differences between mean shifts were 0.32 V off, where 0.25 was allowed and predicting no change gives 0.44. That supports a large change's direction, and not its size. The other quantities are unchecked. No measured shift was compared for Ac.", "limits": "There is no silicon channel, gate metal or fixed charge, and the layer was put at the interface by hand. The potentials have no explicit long-range electrostatics. PET-MAD's energies favour large dipoles more than r²SCAN's do, so it probably exaggerates differences between layers. The slab's free faces can set its gap. The melt's height is fixed by an assumed volume for each oxide, which the added thickness mostly repeats.", "note": "This is one small glass. Its step scatters from glass to glass by 0.6 to 1.2 V, depending on the layer, so only the mean of many is a prediction. A state's shares are as the DFT code divides it among the atoms, and another division would give other shares.", "zero_of_the_shifts": "The blank only adds HfO₂ to HfO₂, which should shift nothing, yet its vacuum step lies 0.26 ± 0.05 V from that of the stack with no layer, for an unknown cause. So the zero of these shifts is unsure by about that much, and those from the blank were mostly more negative than the measured ones.", "threshold_shift_of_all_cells_V": {"mean": -0.437, "standard_error": 0.076, "cells": 127, "mean_from_the_stack_with_no_layer": -0.168}, "r2SCAN": {"vacuum_step_hafnia_less_silica_eV": -0.499, "slab_gap_eV": 3.882, "highest_filled_state_shares": {"O": 0.94, "Si": 0.0, "Hf": 0.04, "Mg": 0.0, "Ac": 0.01}, "lowest_empty_state_shares": {"O": 0.61, "Si": 0.05, "Hf": 0.01, "Mg": 0.0, "Ac": 0.32}, "threshold_shift_V": -1.119, "largest_force_left_eV_per_angstrom": 0.112, "dopants": {"Ac": {"effective_coordination_number": 5.08, "oxygen_bond_angstrom": 2.488, "share_of_its_oxygens_on_Si": 0.56, "share_of_its_oxygens_on_Hf": 0.52}, "Mg": {"effective_coordination_number": 4.64, "oxygen_bond_angstrom": 2.026, "share_of_its_oxygens_on_Si": 0.22, "share_of_its_oxygens_on_Hf": 0.89}}, "Si_O_Si_bridges": 42, "oxygens_on_one_Si": 12, "O_O_bonds": 0}, "structure_from_the_learned_potentials": {"cell_angstrom": [10.5, 10.5, 29.0], "elements": "O O O O Si O Si O O O O O Si O O Si Si Si O Si Si O O O Si O Si O O Si O O O Si O O O O O Si Si O O Si O O O O O Si Si O O O O O O Si Si O Si O O O Si Si O O Si O O Si O O Hf Hf O O O O O O O O O Hf Hf O Hf O Hf Hf Hf Hf O O Hf O Hf O O O O O O O O Hf Hf O Hf Hf Hf O O O Hf O O O O O O Hf O Hf O O O O O O Hf Hf O O O Hf O O O O Hf Hf O O O O Mg O Ac O Mg Ac O Ac Ac Ac Ac O O O O", "tags": "1011000011011110101110010000111011011111000100010111010000001110010100101121121211222112121112222122121112122222112222212112111112122121111222121111111111111111111", "positions_angstrom": [[9.077, 3.51, 11.468], [8.443, 6.073, 7.586], [3.437, 6.503, 12.608], [3.406, 1.337, 12.483], [9.724, 2.888, 8.067], [2.887, 0.908, 7.771], [4.263, 3.494, 6.739], [10.034, 6.24, 5.576], [4.778, 0.215, 14.333], [1.198, 0.204, 11.809], [4.219, 4.968, 6.072], [9.078, 6.291, 10.219], [3.407, 1.849, 9.01], [1.991, 5.66, 9.867], [0.84, 9.143, 9.846], [7.697, 0.242, 5.597], [1.987, 1.591, 11.728], [8.454, 5.959, 5.952], [6.941, 1.954, 10.672], [4.826, 5.681, 12.01], [3.013, 7.881, 11.871], [3.634, 6.554, 7.934], [2.22, 6.694, 5.77], [1.137, 2.714, 12.597], [1.938, 1.7, 6.685], [7.77, 4.581, 5.362], [6.352, 8.117, 5.856], [4.83, 7.526, 5.712], [3.434, 7.838, 10.311], [6.025, 0.694, 10.358], [6.964, 2.735, 15.106], [3.028, 2.708, 5.983], [8.901, 8.835, 8.799], [8.677, 5.348, 8.991], [8.655, 2.882, 6.88], [9.126, 2.018, 9.299], [3.634, 9.169, 12.624], [6.053, 6.696, 12.294], [2.3, 2.116, 10.218], [8.178, 2.941, 10.301], [7.491, 9.409, 8.24], [9.236, 10.458, 5.153], [0.541, 7.594, 7.671], [0.549, 9.272, 11.43], [6.641, 9.567, 5.124], [3.904, 3.24, 8.332], [10.012, 4.357, 8.702], [6.753, 9.926, 9.632], [6.643, 8.289, 7.439], [3.397, 6.342, 9.534], [8.456, 3.072, 15.673], [5.696, 0.034, 11.837], [7.672, 0.173, 7.231], [7.565, 4.204, 9.405], [0.144, 10.117, 7.438], [0.609, 8.67, 5.269], [5.844, 3.1, 6.568], [0.024, 8.908, 8.519], [0.727, 7.261, 6.07], [7.322, 1.73, 5.044], [0.538, 2.513, 14.177], [4.832, 4.327, 12.834], [4.571, 5.548, 10.378], [1.306, 0.767, 5.513], [0.179, 10.134, 5.808], [4.38, 0.082, 12.819], [0.671, 2.4, 7.486], [9.666, 3.332, 14.514], [3.73, 6.478, 6.337], [7.495, 7.1, 5.31], [4.639, 1.053, 9.675], [7.357, 3.101, 5.951], [8.145, 6.994, 18.243], [5.149, 1.764, 20.288], [7.532, 7.051, 23.527], [1.24, 3.508, 19.872], [1.787, 2.939, 15.126], [8.68, 1.802, 23.955], [2.432, 1.814, 20.073], [9.006, 3.553, 22.142], [7.759, 4.982, 19.563], [10.396, 8.809, 20.324], [3.43, 5.298, 23.953], [1.032, 3.549, 21.949], [0.993, 8.801, 23.908], [1.249, 0.092, 19.834], [9.469, 10.184, 15.457], [8.682, 8.8, 23.955], [6.532, 3.478, 19.841], [6.281, 3.554, 21.943], [3.907, 8.764, 18.54], [3.893, 1.848, 18.601], [1.346, 7.036, 19.864], [7.533, 3.552, 23.529], [3.436, 8.805, 23.952], [6.24, 8.803, 23.896], [4.872, 8.804, 22.422], [8.351, 4.26, 16.745], [10.124, 8.802, 22.433], [3.435, 1.802, 23.951], [0.529, 9.009, 15.593], [3.752, 3.552, 22.134], [7.558, 1.715, 19.286], [5.242, 7.036, 18.38], [2.419, 8.84, 19.961], [3.756, 7.052, 22.142], [5.245, 3.557, 18.302], [4.872, 1.804, 22.422], [7.535, 0.05, 23.529], [0.991, 1.803, 23.91], [10.123, 1.803, 22.434], [2.285, 3.55, 23.532], [6.476, 0.02, 19.918], [5.309, 10.492, 18.275], [9.005, 7.055, 22.137], [6.235, 5.302, 23.899], [2.285, 7.052, 23.533], [6.282, 7.05, 21.941], [1.034, 7.054, 21.948], [5.259, 5.272, 20.264], [3.755, 0.054, 22.135], [2.48, 5.252, 20.008], [8.278, 9.58, 16.974], [2.29, 0.051, 23.534], [2.689, 0.165, 18.2], [6.691, 6.898, 19.721], [0.376, 5.396, 16.583], [10.4, 1.781, 20.325], [4.213, 1.746, 16.519], [0.988, 5.306, 23.901], [10.412, 0.009, 18.278], [8.678, 5.304, 23.952], [4.869, 5.301, 22.424], [3.941, 5.299, 18.538], [6.239, 1.804, 23.896], [5.143, 8.861, 20.284], [10.424, 5.355, 20.118], [9.448, 5.379, 18.116], [7.675, 8.912, 19.817], [9.008, 0.052, 22.143], [1.034, 0.051, 21.953], [6.283, 0.051, 21.942], [9.264, 8.736, 18.554], [10.119, 5.305, 22.428], [7.981, 9.746, 14.248], [9.556, 9.098, 11.857], [1.397, 8.021, 12.106], [2.724, 7.019, 18.269], [1.277, 3.751, 16.814], [10.457, 3.409, 18.276], [2.487, 0.215, 15.757], [8.882, 1.613, 16.372], [9.39, 1.736, 18.5], [4.688, 3.699, 15.091], [3.618, 8.805, 16.481], [6.367, 0.434, 16.11], [7.409, 8.541, 12.23], [1.915, 6.997, 15.957], [0.321, 5.094, 11.277], [0.141, 7.274, 18.233], [3.682, 5.294, 16.447], [0.297, 0.943, 14.439], [2.635, 3.483, 18.196]]}, "structure_after_r2SCAN": {"cell_angstrom": [10.5, 10.5, 29.0], "elements": "O O O O Si O Si O O O O O Si O O Si Si Si O Si Si O O O Si O Si O O Si O O O Si O O O O O Si Si O O Si O O O O O Si Si O O O O O O Si Si O Si O O O Si Si O O Si O O Si O O Hf Hf O O O O O O O O O Hf Hf O Hf O Hf Hf Hf Hf O O Hf O Hf O O O O O O O O Hf Hf O Hf Hf Hf O O O Hf O O O O O O Hf O Hf O O O O O O Hf Hf O O O Hf O O O O Hf Hf O O O O Mg O Ac O Mg Ac O Ac Ac Ac Ac O O O O", "tags": "1011000011011110101110010000111011011111000100010111010000001110010100101121121211222112121112222122121112122222112222212112111112122121111222121111111111111111111", "positions_angstrom": [[9.073, 3.482, 11.48], [8.443, 6.073, 7.586], [3.465, 6.377, 12.58], [3.636, 1.255, 12.334], [9.724, 2.888, 8.067], [2.887, 0.908, 7.771], [4.263, 3.494, 6.739], [10.034, 6.24, 5.576], [4.928, 0.211, 14.266], [1.461, 0.115, 11.666], [4.219, 4.968, 6.072], [9.08, 6.277, 10.269], [3.457, 1.833, 9.0], [2.012, 5.631, 9.854], [0.918, 9.076, 9.789], [7.697, 0.242, 5.597], [2.179, 1.525, 11.686], [8.454, 5.959, 5.952], [6.943, 1.928, 10.666], [4.87, 5.547, 11.984], [3.089, 7.787, 11.874], [3.634, 6.554, 7.934], [2.22, 6.694, 5.77], [1.332, 2.564, 12.626], [1.938, 1.7, 6.685], [7.77, 4.581, 5.362], [6.352, 8.117, 5.856], [4.83, 7.526, 5.712], [3.516, 7.784, 10.314], [6.055, 0.648, 10.366], [7.408, 2.216, 15.17], [3.028, 2.708, 5.983], [8.902, 8.826, 8.797], [8.696, 5.354, 9.017], [8.655, 2.882, 6.88], [9.124, 2.013, 9.287], [3.742, 9.044, 12.665], [6.09, 6.556, 12.262], [2.38, 2.148, 10.198], [8.175, 2.928, 10.306], [7.491, 9.409, 8.24], [9.236, 10.458, 5.153], [0.541, 7.594, 7.671], [0.683, 9.242, 11.382], [6.641, 9.567, 5.124], [3.904, 3.24, 8.332], [10.012, 4.357, 8.702], [6.77, 9.9, 9.604], [6.643, 8.289, 7.439], [3.425, 6.295, 9.536], [8.892, 2.534, 15.758], [5.806, -0.125, 11.792], [7.672, 0.173, 7.231], [7.582, 4.196, 9.399], [0.144, 10.117, 7.438], [0.609, 8.67, 5.269], [5.844, 3.1, 6.568], [0.024, 8.908, 8.519], [0.727, 7.261, 6.07], [7.322, 1.73, 5.044], [0.891, 2.12, 14.214], [4.884, 4.17, 12.769], [4.594, 5.466, 10.341], [1.306, 0.767, 5.513], [0.179, 10.134, 5.808], [4.502, -0.039, 12.778], [0.671, 2.4, 7.486], [10.034, 2.924, 14.581], [3.73, 6.478, 6.337], [7.495, 7.1, 5.31], [4.69, 1.011, 9.63], [7.357, 3.101, 5.951], [8.857, 6.52, 18.182], [5.9, 1.297, 20.262], [8.282, 6.568, 23.469], [1.935, 3.02, 19.814], [2.216, 2.411, 15.121], [9.43, 1.319, 23.896], [3.143, 1.33, 20.098], [9.756, 3.07, 22.084], [8.456, 4.556, 19.576], [11.115, 8.328, 20.244], [4.179, 4.815, 23.894], [1.782, 3.066, 21.891], [1.743, 8.318, 23.849], [1.956, -0.394, 19.797], [9.868, 9.697, 15.288], [9.431, 8.317, 23.897], [7.25, 3.029, 19.767], [7.03, 3.071, 21.884], [4.624, 8.307, 18.516], [4.596, 1.38, 18.616], [2.051, 6.583, 19.794], [8.282, 3.069, 23.47], [4.185, 8.322, 23.893], [6.989, 8.32, 23.838], [5.621, 8.321, 22.363], [8.884, 3.671, 16.898], [10.873, 8.319, 22.374], [4.184, 1.319, 23.893], [0.96, 8.554, 15.494], [4.501, 3.069, 22.076], [8.305, 1.266, 19.292], [5.957, 6.542, 18.27], [3.155, 8.341, 19.966], [4.506, 6.569, 22.084], [5.917, 3.101, 18.278], [5.621, 1.321, 22.363], [8.285, -0.432, 23.47], [1.74, 1.32, 23.851], [10.873, 1.32, 22.376], [3.035, 3.067, 23.474], [7.244, -0.42, 19.856], [6.009, 10.042, 18.282], [9.754, 6.572, 22.078], [6.984, 4.82, 23.841], [3.035, 6.569, 23.474], [7.032, 6.567, 21.882], [1.784, 6.572, 21.89], [5.954, 4.822, 20.213], [4.504, -0.428, 22.077], [3.187, 4.808, 19.952], [8.877, 9.09, 16.92], [3.039, -0.432, 23.475], [3.4, -0.341, 18.283], [7.378, 6.457, 19.648], [0.925, 4.943, 16.454], [11.113, 1.299, 20.254], [4.717, 1.281, 16.575], [1.737, 4.823, 23.842], [11.167, -0.455, 18.176], [9.427, 4.822, 23.893], [5.618, 4.818, 22.365], [4.612, 4.817, 18.485], [6.989, 1.322, 23.837], [5.913, 8.331, 20.216], [11.138, 4.879, 20.052], [10.12, 4.87, 18.055], [8.428, 8.469, 19.74], [9.757, -0.431, 22.084], [1.783, -0.432, 21.894], [7.032, -0.432, 21.884], [9.968, 8.27, 18.429], [10.869, 4.822, 22.369], [8.26, 9.219, 14.206], [9.693, 9.217, 11.815], [1.474, 7.957, 12.054], [3.449, 6.584, 18.208], [2.123, 3.468, 16.758], [11.194, 2.945, 18.188], [2.811, -0.152, 15.929], [9.402, 1.07, 16.348], [10.093, 1.27, 18.398], [5.118, 3.096, 14.907], [4.366, 8.513, 16.438], [6.677, -0.288, 15.964], [7.609, 8.283, 11.978], [2.486, 6.625, 15.971], [0.42, 4.953, 11.329], [0.883, 6.825, 18.132], [4.019, 4.658, 16.405], [0.68, 0.525, 14.316], [3.327, 2.992, 18.25]]}, "run_times": ["melt and quench of 2 cells with the learned potential PET-MAD, 64 runs (163 atoms): 2,132 to 4,833 s each on 4 vCPUs (AMD EPYC, Intel Xeon).", "r²SCAN relaxation, 127 runs (163 atoms): 269 to 2,180 s each on 16 vCPUs (AMD EPYC, Intel Xeon).", "HSE06 single point, 4 runs (163 atoms): 701 to 1,604 s each on 16 vCPUs (AMD EPYC, Intel Xeon)."]}